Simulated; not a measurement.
{"material": "amorphous SiO₂/largely crystalline HfO₂ with an oxide layer of 75% Ga and 25% Sc", "family": "dipole layers between amorphous silica and largely crystalline hafnia", "design": {"dopant": "Sc", "codopant": "Ga", "share": 75}, "added_cations_1e14_per_cm2": {"Ga": 5.44, "Sc": 1.81}, "method": "Learned potentials made this structure. NEP89 quenched the two films, and PET-MAD relaxed them, and then, with every mass set to 25 u, melted the middle of the stack at 5000 K, held it at 3200 K for 4.5 ps, cooled it to 1400 K in 9 ps and then to 100 K, and relaxed it. r²SCAN at 500 eV (PAW, Γ point, dipole correction) then relaxed it for up to 12 steps, towards 0.12 eV/Å. Atoms tagged 0 stayed where the potentials put them, and those tagged 2 moved as one body. The undoped stacks' and crystalline oxides' values were calculated beforehand in the DFT code, with the same PAW files. A threshold shift is the vacuum step of a blank, which is the same stack with a layer of HfO₂, less this stack's.", "check_against_measurements": "This method missed its check: for six elements, differences between mean shifts were 0.32 V off, where 0.25 was allowed and predicting no change gives 0.44. That supports a large change's direction, and not its size. The other quantities are unchecked. No measured shift was compared for Ga. Measured with Sc alone, in other stacks: −0.05 V for a whole film of its oxide, with fixed charge taken out (Adachi et al., ECS Transactions 11(4), 157, 2007).", "limits": "There is no silicon channel, gate metal or fixed charge, and the layer was put at the interface by hand. The potentials have no explicit long-range electrostatics. PET-MAD's energies favour large dipoles more than r²SCAN's do, so it probably exaggerates differences between layers. The slab's free faces can set its gap. The melt's height is fixed by an assumed volume for each oxide, which the added thickness mostly repeats.", "note": "This is one small glass. Its step scatters from glass to glass by 0.6 to 1.2 V, depending on the layer, so only the mean of many is a prediction. A state's shares are as the DFT code divides it among the atoms, and another division would give other shares.", "zero_of_the_shifts": "The blank only adds HfO₂ to HfO₂, which should shift nothing, yet its vacuum step lies 0.26 ± 0.05 V from that of the stack with no layer, for an unknown cause. So the zero of these shifts is unsure by about that much, and those from the blank were mostly more negative than the measured ones.", "threshold_shift_of_all_cells_V": {"mean": 0.043, "standard_error": 0.068, "cells": 127, "mean_from_the_stack_with_no_layer": 0.308}, "r2SCAN": {"vacuum_step_hafnia_less_silica_eV": -1.118, "slab_gap_eV": 4.216, "highest_filled_state_shares": {"Si": 0.0, "O": 0.95, "Hf": 0.05, "Sc": 0.0, "Ga": 0.0}, "lowest_empty_state_shares": {"Si": 0.03, "O": 0.54, "Hf": 0.21, "Sc": 0.05, "Ga": 0.17}, "threshold_shift_V": -0.13, "largest_force_left_eV_per_angstrom": 0.074, "dopants": {"Ga": {"effective_coordination_number": 4.18, "oxygen_bond_angstrom": 1.877, "share_of_its_oxygens_on_Si": 0.33, "share_of_its_oxygens_on_Hf": 0.71}, "Sc": {"effective_coordination_number": 3.91, "oxygen_bond_angstrom": 2.03, "share_of_its_oxygens_on_Si": 0.56, "share_of_its_oxygens_on_Hf": 0.44}}, "Si_O_Si_bridges": 42, "oxygens_on_one_Si": 12, "O_O_bonds": 0}, "structure_from_the_learned_potentials": {"cell_angstrom": [10.5, 10.5, 28.0], "elements": "Si O O O O O O Si O Si O O Si O Si Si O O O O O O O Si O Si Si Si O Si O O Si O Si O O O Si Si O O O O O O Si Si O O O O O O Si Si O O O O O Si Si O O O O Si O Si O Si Hf O O Hf O O Hf Hf Hf O O Hf O O Hf O O O O O O Hf Hf O O Hf O O O O O O O O Hf O O Hf O O Hf Hf O O Hf O O O O O O Hf O Hf O O O Hf O O O Hf Hf Hf Hf O O O O O Hf Hf Sc Ga O O O O Ga O Ga O Ga Ga O Ga O O O O O Sc", "tags": "11101010101011101001100101010110001111101001011000011100110100110100000121111222111222112121221211121112111222122122121122212111121221212121222211111111111111111111", "positions_angstrom": [[10.277, 4.226, 11.705], [1.851, 8.516, 8.93], [8.485, 3.485, 15.405], [4.388, 4.452, 5.922], [3.534, 6.401, 9.243], [7.135, 4.186, 5.855], [1.988, 0.509, 11.632], [8.097, 5.47, 6.231], [9.026, 4.02, 12.703], [2.338, 1.19, 5.667], [6.231, 1.287, 9.65], [5.652, 2.505, 7.3], [5.141, 6.288, 8.811], [7.428, 4.817, 10.434], [8.326, 7.093, 13.29], [0.326, 8.301, 8.292], [6.81, 10.187, 11.698], [5.387, 7.601, 7.9], [7.51, 8.94, 6.834], [6.925, 0.552, 14.232], [3.488, 8.429, 11.099], [2.685, 3.723, 7.635], [7.8, 0.941, 7.424], [10.012, 2.217, 9.595], [9.202, 10.196, 5.278], [6.109, 1.082, 11.227], [0.176, 9.542, 5.61], [2.062, 3.74, 13.522], [9.549, 5.746, 5.53], [3.06, 1.681, 11.31], [9.537, 6.967, 12.205], [5.148, 8.707, 5.638], [6.307, 1.23, 8.072], [0.181, 9.492, 7.224], [2.63, 7.574, 10.02], [7.041, 6.542, 12.521], [9.927, 5.005, 10.278], [5.886, 6.712, 10.168], [8.597, 4.635, 9.33], [5.132, 10.328, 5.895], [8.58, 6.485, 14.746], [1.743, 5.409, 5.695], [5.978, 4.854, 8.136], [1.112, 4.674, 12.538], [0.517, 6.892, 7.502], [3.11, 2.069, 9.731], [6.386, 5.698, 11.301], [0.481, 6.482, 5.928], [0.49, 7.967, 5.142], [2.345, 2.781, 5.209], [3.814, 0.568, 5.349], [4.484, 0.899, 11.645], [9.858, 8.126, 9.611], [9.875, 0.648, 9.868], [2.765, 4.144, 6.064], [6.256, 7.944, 6.57], [8.695, 3.015, 9.126], [5.204, 9.21, 13.537], [8.501, 5.274, 7.806], [6.807, 2.278, 11.996], [6.557, 0.323, 5.232], [7.849, 10.387, 6.163], [6.696, 9.726, 13.248], [1.352, 7.05, 10.946], [1.267, 0.123, 5.037], [0.733, 2.706, 8.719], [5.297, 0.058, 7.52], [2.272, 2.344, 8.38], [1.971, 1.234, 7.25], [5.749, 4.013, 6.746], [7.004, 6.656, 5.951], [10.436, 7.826, 11.137], [10.084, 2.038, 22.527], [5.519, 4.312, 17.044], [6.305, 3.656, 14.304], [1.25, 5.645, 18.567], [2.176, 0.356, 19.308], [3.686, 3.787, 22.954], [2.243, 7.285, 21.432], [4.834, 5.535, 22.52], [3.673, 3.546, 16.663], [2.201, 7.301, 19.322], [7.692, 5.765, 17.159], [10.082, 5.537, 22.536], [6.084, 5.536, 20.935], [6.126, 0.285, 22.902], [0.812, 1.946, 18.845], [2.009, 2.12, 17.22], [8.934, 7.288, 22.963], [4.973, 0.005, 18.708], [8.937, 0.294, 22.962], [5.475, 9.286, 16.439], [8.935, 3.786, 22.958], [4.832, 9.033, 22.526], [1.069, 8.977, 18.859], [0.833, 9.03, 20.951], [6.917, 1.353, 16.992], [10.148, 9.817, 14.146], [2.723, 5.074, 17.368], [0.877, 3.789, 22.9], [7.272, 7.276, 19.345], [1.698, 9.731, 14.086], [4.224, 1.377, 15.887], [3.361, 9.034, 21.138], [10.443, 5.315, 16.98], [3.354, 4.305, 14.443], [3.412, 0.545, 17.594], [8.613, 2.038, 21.138], [0.877, 0.287, 22.901], [7.499, 7.287, 21.429], [5.236, 7.19, 17.836], [3.685, 7.285, 22.953], [10.084, 9.037, 22.538], [6.339, 5.598, 18.65], [8.612, 9.039, 21.151], [3.358, 5.536, 21.137], [9.213, 7.07, 16.667], [0.84, 2.036, 20.945], [2.185, 9.419, 17.162], [7.438, 0.281, 19.254], [0.832, 5.54, 20.949], [3.364, 2.034, 21.144], [6.126, 3.792, 22.901], [6.114, 1.937, 18.828], [3.686, 0.283, 22.957], [6.342, 8.925, 18.474], [10.239, 0.018, 18.727], [0.033, 8.187, 15.47], [1.104, 3.121, 14.648], [7.5, 0.288, 21.434], [9.697, 2.346, 17.752], [8.611, 5.538, 21.148], [6.125, 7.282, 22.896], [8.748, 0.426, 17.453], [7.497, 3.789, 21.429], [7.99, 2.577, 13.567], [4.832, 2.035, 22.533], [9.536, 0.985, 13.076], [6.086, 2.042, 20.95], [1.51, 3.793, 19.338], [0.876, 7.288, 22.91], [6.087, 9.032, 20.944], [2.248, 3.785, 21.428], [2.249, 0.284, 21.43], [3.38, 9.521, 12.65], [1.893, 8.552, 15.538], [0.049, 2.682, 11.131], [7.033, 3.727, 19.272], [2.852, 2.834, 12.4], [8.086, 8.901, 17.273], [0.077, 0.569, 11.546], [5.129, 4.949, 11.97], [6.966, 4.71, 15.74], [5.706, 6.116, 15.024], [5.008, 4.891, 13.763], [5.826, 0.49, 15.724], [3.256, 7.5, 15.158], [4.858, 7.489, 15.984], [8.05, 8.76, 13.576], [10.399, 7.474, 18.273], [10.494, 9.229, 11.995], [9.641, 0.367, 15.701], [4.252, 2.44, 18.337], [10.291, 3.468, 16.116]]}, "structure_after_r2SCAN": {"cell_angstrom": [10.5, 10.5, 28.0], "elements": "Si O O O O O O Si O Si O O Si O Si Si O O O O O O O Si O Si Si Si O Si O O Si O Si O O O Si Si O O O O O O Si Si O O O O O O Si Si O O O O O Si Si O O O O Si O Si O Si Hf O O Hf O O Hf Hf Hf O O Hf O O Hf O O O O O O Hf Hf O O Hf O O O O O O O O Hf O O Hf O O Hf Hf O O Hf O O O O O O Hf O Hf O O O Hf O O O Hf Hf Hf Hf O O O O O Hf Hf Sc Ga O O O O Ga O Ga O Ga Ga O Ga O O O O O Sc", "tags": "11101010101011101001100101010110001111101001011000011100110100110100000121111222111222112121221211121112111222122122121122212111121221212121222211111111111111111111", "positions_angstrom": [[10.336, 4.077, 11.664], [1.848, 8.505, 8.934], [8.6, 3.128, 15.309], [4.388, 4.452, 5.922], [3.535, 6.331, 9.133], [7.135, 4.186, 5.855], [2.067, 0.331, 11.527], [8.097, 5.47, 6.231], [9.086, 3.859, 12.654], [2.338, 1.19, 5.667], [6.245, 1.254, 9.634], [5.652, 2.505, 7.3], [5.152, 6.261, 8.778], [7.456, 4.707, 10.357], [8.409, 6.85, 13.186], [0.326, 8.301, 8.292], [6.899, 9.994, 11.552], [5.387, 7.601, 7.9], [7.51, 8.94, 6.834], [7.116, 0.287, 14.091], [3.53, 8.277, 11.026], [2.685, 3.723, 7.635], [7.8, 0.941, 7.424], [10.031, 2.117, 9.549], [9.202, 10.196, 5.278], [6.178, 0.91, 11.18], [0.176, 9.542, 5.61], [2.146, 3.506, 13.428], [9.549, 5.746, 5.53], [3.136, 1.499, 11.213], [9.627, 6.755, 12.113], [5.148, 8.707, 5.638], [6.307, 1.23, 8.072], [0.181, 9.492, 7.224], [2.646, 7.478, 9.938], [7.092, 6.366, 12.44], [9.974, 4.871, 10.243], [5.876, 6.622, 10.162], [8.644, 4.546, 9.287], [5.132, 10.328, 5.895], [8.689, 6.202, 14.61], [1.743, 5.409, 5.695], [5.978, 4.854, 8.136], [1.189, 4.491, 12.495], [0.517, 6.892, 7.502], [3.168, 1.974, 9.664], [6.4, 5.55, 11.229], [0.481, 6.482, 5.928], [0.49, 7.967, 5.142], [2.345, 2.781, 5.209], [3.814, 0.568, 5.349], [4.555, 0.709, 11.571], [9.844, 8.026, 9.574], [9.938, 0.535, 9.762], [2.765, 4.144, 6.064], [6.256, 7.944, 6.57], [8.726, 2.927, 9.059], [5.346, 9.015, 13.427], [8.501, 5.274, 7.806], [6.9, 2.08, 11.946], [6.557, 0.323, 5.232], [7.849, 10.387, 6.163], [6.841, 9.491, 13.094], [1.388, 6.865, 10.814], [1.267, 0.123, 5.037], [0.746, 2.703, 8.719], [5.297, 0.058, 7.52], [2.272, 2.344, 8.38], [1.971, 1.234, 7.25], [5.749, 4.013, 6.746], [7.004, 6.656, 5.951], [10.485, 7.643, 11.048], [10.328, 1.553, 22.33], [5.652, 3.933, 16.913], [6.397, 3.335, 14.192], [1.429, 5.182, 18.395], [2.419, -0.116, 19.111], [3.93, 3.302, 22.757], [2.488, 6.801, 21.235], [5.078, 5.05, 22.323], [3.836, 3.099, 16.487], [2.421, 6.817, 19.124], [7.865, 5.37, 17.003], [10.326, 5.052, 22.339], [6.328, 5.051, 20.738], [6.37, -0.2, 22.704], [1.045, 1.471, 18.657], [2.216, 1.651, 17.027], [9.178, 6.804, 22.766], [5.184, -0.42, 18.594], [9.182, -0.191, 22.765], [5.598, 8.931, 16.317], [9.179, 3.301, 22.76], [5.077, 8.548, 22.329], [1.314, 8.512, 18.667], [1.078, 8.546, 20.754], [7.111, 0.934, 16.834], [10.312, 9.531, 14.016], [2.87, 4.624, 17.177], [1.121, 3.304, 22.703], [7.488, 6.818, 19.159], [1.866, 9.435, 13.956], [4.402, 0.981, 15.685], [3.606, 8.549, 20.941], [10.591, 4.89, 16.825], [3.458, 3.996, 14.353], [3.659, 0.082, 17.406], [8.857, 1.554, 20.941], [1.122, -0.198, 22.704], [7.743, 6.803, 21.232], [5.415, 6.791, 17.691], [3.93, 6.8, 22.756], [10.329, 8.552, 22.341], [6.512, 5.155, 18.488], [8.856, 8.555, 20.954], [3.602, 5.051, 20.94], [9.382, 6.672, 16.518], [1.084, 1.551, 20.748], [2.405, 8.969, 16.966], [7.663, -0.168, 19.076], [1.076, 5.055, 20.752], [3.609, 1.55, 20.947], [6.371, 3.307, 22.704], [6.31, 1.499, 18.655], [3.93, -0.201, 22.76], [6.542, 8.482, 18.339], [10.478, -0.459, 18.52], [0.183, 7.847, 15.288], [1.2, 2.791, 14.497], [7.744, -0.196, 21.237], [9.884, 1.907, 17.653], [8.855, 5.054, 20.951], [6.37, 6.797, 22.7], [8.948, 0.001, 17.323], [7.741, 3.304, 21.232], [8.141, 2.309, 13.466], [5.077, 1.551, 22.336], [9.655, 0.739, 12.98], [6.331, 1.557, 20.753], [1.738, 3.319, 19.143], [1.12, 6.803, 22.713], [6.331, 8.547, 20.747], [2.492, 3.3, 21.231], [2.493, -0.2, 21.233], [3.504, 9.357, 12.577], [2.042, 8.153, 15.33], [0.068, 2.529, 11.09], [7.246, 3.278, 19.08], [2.942, 2.659, 12.28], [8.265, 8.478, 17.1], [0.166, 0.386, 11.432], [5.176, 4.744, 11.881], [7.08, 4.363, 15.612], [5.855, 5.786, 14.909], [5.112, 4.588, 13.666], [6.01, 0.11, 15.557], [3.436, 7.145, 14.94], [4.994, 7.135, 15.858], [8.173, 8.518, 13.441], [10.609, 7.052, 18.092], [10.594, 9.041, 11.887], [9.823, 0.073, 15.561], [4.456, 1.984, 18.142], [10.413, 3.038, 16.011]]}, "run_times": ["melt and quench of 2 cells with the learned potential PET-MAD, 64 runs (164 atoms): 2,055 to 5,384 s each on 4 vCPUs (AMD EPYC, Intel Xeon).", "r²SCAN relaxation, 128 runs (164 atoms): 103 to 858 s each on 16 vCPUs (AMD EPYC, Intel Xeon).", "HSE06 single point, 4 runs (164 atoms): 388 to 704 s each on 16 vCPUs (AMD EPYC, Intel Xeon)."]}